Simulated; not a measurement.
{"formula": "CaCrNiAs2", "space_group": "I-4m2", "property": "magnetic moments under pressure", "method": {"name": "r²SCAN, from cells of slightly less and more volume with the shape and atoms relaxed, at 0 K", "program": "dft", "known_error": "In our tests of r²SCAN on three strongly magnetic metals, the net moment's fall with pressure was within 12% of the measured one in two of them, but three times too small in YFe₂, and in 29 crystals whose d ln m/d ln V was 1 or more, another meta-GGA found no magnetic order in half, and typically differed by a factor of two in the rest."}, "notes": ["The remaining notes are on the crystal's structure and ground state.", "r²SCAN puts the magnetic metals Cr, Fe and Co too low in energy beside many of their compounds, so one that has been made can seem unstable, most of all where that element is among its competing phases.", "r²SCAN can give a metal moments that are too large, or that the real one lacks, and can choose the wrong order."], "structure": {"cell": {"a": 3.884, "c": 12.092}, "sites": [["Ca", "2a", 0, 0, 0], ["Cr", "2c", 0, 0.5, 0.25], ["Ni", "2d", 0, 0.5, 0.75], ["As", "4e", 0, 0, 0.3673]], "relaxed_in": "r²SCAN", "starting_structure": "a calculated one from the Alexandria database"}, "values": {"log_moment_slope_with_log_volume": 1.17, "hydrostatic_bulk_modulus_GPa": 67.2}, "ground_state": {"method": "r²SCAN", "program": "dft", "energy_above_hull_meV_per_atom": 38, "magnetic_order": "ferrimagnetic"}, "notes_on_the_results": {"notes": ["With 2% less and more volume (steps of 0.02 in ln V), and the shape and atoms relaxed, in the same magnetic order, the pressure changes by +1.40 and −1.29 GPa, which is a bulk modulus of 67.2 GPa. Each 1% of volume changes a by 0.22% and c by 0.55%.", "The integral of the spin density's size, which is 0.82 μB per atom, changes by −2.37% when squeezed and by +2.32% when stretched, so d ln m/d ln V is 1.17. The net moment changes by +0.009 and −0.010 μB per formula unit."]}, "run_times": {"this_property": ["r²SCAN relaxation in a fixed cell, 7 runs (5 atoms, 972 k-points, spin-polarised): from 9 s (2 steps) to 28 s (3 steps) on 16 vCPUs, summing to 1.9 min."]}}